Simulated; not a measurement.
{"formula": "Ti2Mn2CoRhGe2", "space_group": "P-4m2", "property": "elastic stiffness", "method": {"name": "r²SCAN, from the stresses under strains of about 2% with the atoms relaxed, at 0 K", "program": "dft", "known_error": "In our tests of r²SCAN on semiconductors and insulators without moments, the bulk modulus was typically 6% from the measured one (167 crystals), and the shear modulus 4%, mostly too high (57). The strained cells have tetrahedra with Blöchl's correction."}, "notes": ["The constants are the independent ones, in Voigt's notation, with x along a and y in the plane of a and b.", "The first three moduli are a polycrystal's, as Hill's means of Reuss's and Voigt's bounds, and they give the sound speeds and the Debye temperature. The hydrostatic bulk modulus is a single crystal's, in the limit of zero pressure. The minimum conductivity is Cahill's estimate of what vibrations alone would carry in the same solid fully disordered, at high temperature, and isn't the crystal's.", "An elastically stable crystal can still have unstable vibrations.", "The remaining notes are on the crystal's structure and ground state.", "r²SCAN puts the magnetic metals Cr, Fe and Co too low in energy beside many of their compounds, so one that has been made can seem unstable, most of all where that element is among its competing phases.", "In an intermetallic compound, boride, carbide or silicide of a transition metal, the gap in r²SCAN can be too wide as well as too narrow."], "structure": {"cell": {"a": 4.14, "c": 5.868}, "sites": [["Ti", "2g", 0, 0.5, 0.2448], ["Mn", "1a", 0, 0, 0], ["Mn", "1c", 0.5, 0.5, 0.5], ["Co", "1b", 0.5, 0.5, 0], ["Rh", "1d", 0, 0, 0.5], ["Ge", "2g", 0, 0.5, 0.7581]], "relaxed_in": "r²SCAN", "starting_structure": "a calculated one from the Open Quantum Materials Database"}, "values": {"bulk_modulus_GPa": 222, "shear_modulus_GPa": 125, "young_modulus_GPa": 317, "poisson_ratio": 0.26, "elastically_stable": true, "elastic_constants_GPa": {"C11": 389, "C12": 134, "C13": 142, "C33": 386, "C44": 128, "C66": 122}, "density_g_per_cm3": 8.47, "hydrostatic_bulk_modulus_GPa": 222, "bulk_modulus_bounds_GPa": [222, 222], "shear_modulus_bounds_GPa": [125, 125], "universal_anisotropy_index": 0.0, "bulk_over_shear_modulus": 1.77, "young_moduli_along_x_y_z_GPa": [317, 317, 308], "linear_compressibilities_along_x_y_z_per_TPa": [1.51, 1.51, 1.48], "longitudinal_sound_speed_km_per_s": 6.78, "transverse_sound_speed_km_per_s": 3.85, "mean_sound_speed_km_per_s": 4.28, "debye_temperature_K": 548, "minimum_lattice_thermal_conductivity_W_per_m_K": 1.5}, "ground_state": {"method": "r²SCAN", "program": "dft", "energy_above_hull_meV_per_atom": 170, "magnetic_order": "none"}, "run_times": {"this_property": ["r²SCAN relaxation in a fixed cell for the elastic constants, 4 runs (8 atoms, 3,072 k-points, 4 steps): 44 to 70 s each on 16 vCPUs (AMD EPYC), summing to 3.7 min."]}}